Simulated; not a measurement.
{"film": "amorphous In–Ga–Zn oxide (In:Ga:Zn = 4:1:1)", "defect": "one H in an oxygen vacancy", "series": "Single H atoms in oxygen vacancies in amorphous In–Ga–Zn oxide (In:Ga:Zn = 4:1:1), from site to site", "method": "Plane-wave PAW DFT in our DFT code, at the one k-point (¼, ¼, ¼) and at the film's own fixed lattice. r²SCAN found the structures, with the middle of a smooth cutoff at 330 eV in the searches and then at 540 eV. HSE06, DD-PBE0 and HISS are single points at those structures, at 510 eV. DD-PBE0 has 1/ε∞ = 0.257 of exact exchange, by the film's calculated ε∞, and HISS is a double range-separated hybrid. An even number of electrons was relaxed without spin, and then tested for a lower magnetic state in r²SCAN, but in the hybrids only at saddles with a narrow gap. \"HSE06, relaxed\" is no single point, but has each structure converged again in HSE06. At each charge DFT relaxed starting structures about the site, and for a full shell that stayed there a learned potential proposed more. The lowest form at the site was taken, which needn't be the lowest in the cell. Where hops were searched, it then settled, step by step, into any lower minimum that it reaches with its electrons kept, either over less than 0.2 eV or, if that minimum is no hop away, by a way no higher than its lowest hop. Values are for the settled form unless they say otherwise. Only forms with the H on metal were searched, and a hydroxyl beside trapped electrons may lie lower. Further electrons count as the defect's if a metal within 4.2 Å of the H has a good share of them, so their trap may be a new bond beside it. Some starts at −1 moved metals or an O by 1 to 3 Å to make room for one, and how fast such a form arises is unknown. The learned potential followed up only the first round of those starts, and only where that gave a new or lower form. A formation energy has the Fermi level at the conduction edge, counts O from ½O₂ and H from ½H₂ at rest, and has Kumagai and Oba's correction for a charge's images. A level (q/q′) is the Fermi level at which those charges tie. Levels are counted from the same method's conduction edge in the perfect cell, with its atoms at rest, so a negative one is in the gap and a positive one in the band. That edge is at Γ, from a 2×2×2 mesh. Electrons that spread over more than a quarter of the atoms are the band's, and give no value. Atoms' shares and charges, lengths and harmonic wavenumbers are r²SCAN's. A free energy adds the ideal gas and three modes for each atom that comes or goes, and no other change in the film's vibrations or edges. To see whether the glass itself had relaxed, each full shell's form was undone, with any missing O put back in the best of up to 25 holes. A form one hop away wasn't, and may include such a gain. It's the end of one of the lowest few hops, and others may end lower. In, Ga and Zn count as bonded to O within 2.65, 2.35 and 2.5 Å, and to H within 2.45, 2.2 and 2.25. A bond to O is broken or made if it passes that by 0.15 Å on both sides. Coordinates are in Å from the O, the vacant site, the H or the middle of two H.", "film's_making": "The film is modelled by 7 cubic, periodic and stoichiometric cells of 174 atoms, with no surface and no hydrogen of their own. A learned potential cooled each from a melt, at 10 K/ps from 1,900 to 700 K, at no pressure. 1 more of this film's cells was dropped for beginning to crystallise. r²SCAN relaxed the cells to zero pressure, though a cube keeps a shear stress of about 1 GPa, and aged them: it put a vacancy (neutral, and +2) or a proton at each O, or a hydride beside each metal atom, relaxed, undid that and relaxed again, and kept any form that was over 0.04 eV lower with no O–O or metal–metal bond. A wider search can still find lower ones. A sputtered or ALD film isn't made so, and its structure may differ.", "known_errors": "At 34 sites r²SCAN's search was repeated with twice the effort and another seed. Of their 60 forms, 49 kept their energy within 0.05 eV. Seven came out lower, by up to 0.4 eV (about 30% of r²SCAN's gap), and four higher, by up to 0.75. Forms in five compositions were relaxed again in cells eight times as large, in r²SCAN at the lower cutoff and with no new search. Some bare vacancies then gave their electrons to the band, and fell by 0.4 to 1.5 eV (30% of r²SCAN's gap or more), so the small cell can hold forms that a film wouldn't. They were all three neutral ones whose filled level lay within 0.3 eV of the conduction edge, three of 13 from there to 0.7, and seven of nine at +1 within 0.6, but none of 13 deeper forms. With electrons kept at the defect, 39 levels moved by 0.05 eV (root mean square; 4% of that gap), and 81 formation energies by 0.06, but 20 others, in which more than five atoms move over 0.5 Å, by 0.18 (15%). At the same structures, 16 r²SCAN levels differed in VASP by 0.04 eV, and 40 formation energies by 0.07 (root mean squares; 3 and 5% of the gap). From each method's conduction edge, 29 levels lay on average 0.57 eV higher in r²SCAN than in the RPA with G₀W₀'s edge, and 0.40 higher in HSE06 (19 and 14% of G₀W₀'s gap). DD-PBE0's and HISS's differed from the RPA's by 2 and 5% of it (root mean squares), though their gaps are 17% wider. Those tests were made before starts that rearrange the film were added at −1. With about twice the starts, that form's energy then stayed within 0.05 eV at 11 of 16 sites, fell at two, by up to 0.7 eV (about half of r²SCAN's gap), and rose at three, by up to 0.5. In cells eight times as large, 20 forms with two electrons trapped beside one H were relaxed again too. Five of the nine whose filled level lay over r²SCAN's conduction edge or within 0.3 eV of it gave them to the band, but none of 11 deeper ones. With their electrons kept, their levels moved by 0.05 eV (root mean square; 3% of r²SCAN's gap). ", "lab_check": "We found no measured thermodynamic level or formation energy of this defect in an amorphous film, so those and their trends with composition are unchecked. In crystalline ZnO, r²SCAN makes H on an O site a shallow donor, as is observed. Five of hydrogen's harmonic wavenumbers in crystalline ZnO and In₂O₃ were 5.3% from measured ones in r²SCAN (root mean square, with the stretches' anharmonicity taken out), which just misses our bar of 5%. This defect's two were 8% low and 5% high. HSE06's gap of amorphous InGaZnO₄ is 21% under measured ones, and DD-PBE0's and HISS's are 8 to 9% over.", "cell": {"atoms": "In48 Ga12 Zn12 O102", "side_Å": 13.05, "film's_density_g/cm³": 6.37}, "site": "cell 4, site 133 (In3Zn), an O that was chosen at random, apart from its cell's others", "that_O_in_the_perfect_film": {"its_metals_(and_how_many_O_each_has)": "Zn at 1.96 Å (5 O), In at 2.09 Å (5 O), In at 2.14 Å (6 O), In at 2.20 Å (6 O)", "Bader_charge_e": -1.27, "electron's_potential_energy_over_the_mean_at_O_eV": -0.12, "atoms_within_3.5_Å_xyz": "O 0.00 0.00 0.00; Zn -0.50 0.67 -1.77; In 1.29 1.41 0.86; In -1.53 0.13 1.49; In 0.56 -1.75 -1.21; O 1.60 -0.13 -2.18; O -1.37 -1.05 -2.14; O 0.67 2.62 -0.76; O 0.07 1.40 2.61; O 1.83 -2.28 0.49; O -0.43 -1.40 2.65; O -2.04 2.08 1.03; O -2.99 -0.85 0.32; O -0.89 -3.09 -0.13; O 2.50 0.13 2.18"}, "cell's_gap_eV": {"r²SCAN": 1.27, "HSE06": 2.29, "DD-PBE0": 3.04, "HISS": 3.21, "HSE06, relaxed": 2.35}, "calculated_static_permittivity_in_the_correction": 14.0, "charges": [{"charge": "+1", "starting_structures": "28", "hydrogen_is": "H on metal", "hydrogen": [{"nearest_O_Å": 2.579, "its_metals": "Zn at 1.91 Å (4 O), In at 2.10 Å (5 O), In at 2.10 Å (5 O)", "Bader_charge_e": -0.5}], "from_the_chosen_site_Å": 0.13, "film's_change": {"furthest_move": "O by 0.76 Å", "move_over_0.5_Å": "2 O", "bonds_broken": "1 In–O and 1 Ga–O", "bonds_made": "1 In–O and 2 Zn–O"}, "atoms_within_3.5_Å_xyz": "H 0.00 0.00 0.00; Zn -0.46 0.68 -1.73; In -1.52 0.07 1.44; In 1.47 1.32 0.70; In 0.51 -1.93 -1.44; O 0.46 2.40 -0.83; O 1.54 -0.23 -2.15; O -1.37 -0.98 -2.07; O 0.08 1.31 2.42; O 1.74 -2.35 0.32; O -0.44 -1.48 2.54; O -2.10 1.96 0.91; O -2.98 -0.99 0.33; O 2.50 0.03 2.08; O -0.92 -3.17 -0.29", "H's_wavenumbers_cm⁻¹": [1053, 922, 745], "formation_energy_eV": {"r²SCAN": 2.95, "HSE06": 2.95, "DD-PBE0": 3.29, "HISS": 3.69, "HSE06, relaxed": 2.98}, "of_which_the_images'_correction_in_r²SCAN_eV": 0.09, "a_lower_form_one_hop_away": {"hop": "from H on metal to a hydroxyl", "formation_energy_eV": {"r²SCAN": 2.88, "HSE06": 2.75, "DD-PBE0": 3.13, "HISS": 3.69, "HSE06, relaxed": 2.76}}, "to_add_for_a_free_energy_eV": {"for its O, against 0.2 bar of O₂": {"100 °C": -0.4}, "for its H, against 0.05 bar of H₂": {"100 °C": 0.28}, "note": "Those two gases can't be in equilibrium together. In H₂, water sets a far lower potential for O, which wasn't calculated."}}, {"charge": "0", "starting_structures": "8, of which 4 gave electrons to the conduction band", "hydrogen_is": "H on metal", "hydrogen": [{"nearest_O_Å": 2.274, "its_metals": "Zn at 1.59 Å (3 O), In at 1.86 Å (4 O)", "Bader_charge_e": -0.35}], "trapped_electrons": {"of_the_highest_filled_level": "In with 4 O has 20% (and gains 0.36 e), In with 5 O has 5% (and gains 0.13 e)", "closest_of_those_metals": "In–In at 3.26 Å, against 3.16 in the perfect film"}, "from_the_chosen_site_Å": 2.89, "film's_change": {"furthest_move": "O by 0.50 Å", "bonds_broken": "1 In–O and 1 Zn–O"}, "trapped_electrons'_Kohn–Sham_level_eV": {"r²SCAN": 0.19, "HSE06": -0.17, "DD-PBE0": -0.83, "HISS": -0.57, "HSE06, relaxed": -0.33}, "formation_energy_eV": {"r²SCAN": 4.28, "HSE06": 4.05, "DD-PBE0": 4.08, "HISS": 4.4, "HSE06, relaxed": 4.04}}, {"charge": "−1", "starting_structures": "71, of which 54 gave electrons to the conduction band, 1 trapped their charge elsewhere in the film and 2 went to another place or bonding", "hydrogen_is": "H on metal", "hydrogen": [{"nearest_O_Å": 2.295, "its_metals": "Zn at 1.60 Å (3 O), In at 1.83 Å (4 O)", "Bader_charge_e": -0.37}], "trapped_electrons": {"of_the_highest_filled_level": "In with 4 O has 21% (and gains 0.68 e), In with 5 O has 6% (and gains 0.22 e)", "closest_of_those_metals": "In–In at 2.99 Å, against 3.16 in the perfect film"}, "from_the_chosen_site_Å": 2.89, "film's_change": {"furthest_move": "O by 0.47 Å", "bonds_broken": "1 In–O and 1 Zn–O"}, "atoms_within_3.5_Å_xyz": "H 0.00 0.00 0.00; Zn 1.23 -0.77 -0.68; In -0.60 1.29 -1.15; O -0.13 0.27 2.28; O -2.24 1.08 0.21; O -1.72 -0.47 -1.97; O 2.60 0.72 0.24; O 0.68 -2.63 -0.91; O 0.40 2.93 -0.10; O 1.81 -0.04 -2.38; In 0.47 -1.66 2.63; Ga -3.06 -0.62 -0.44; O -0.98 -2.67 1.48; In -2.04 0.96 2.32", "H's_wavenumbers_cm⁻¹": [1731, 1245, 603], "trapped_electrons'_Kohn–Sham_level_eV": {"r²SCAN": 0.28, "HSE06": -0.08, "DD-PBE0": -0.74, "HISS": -0.41, "HSE06, relaxed": -0.25}, "formation_energy_eV": {"r²SCAN": 4.76, "HSE06": 4.34, "DD-PBE0": 4.05, "HISS": 4.39, "HSE06, relaxed": 4.28}, "of_which_the_images'_correction_in_r²SCAN_eV": 0.1, "to_add_for_a_free_energy_eV": {"for its O, against 0.2 bar of O₂": {"100 °C": -0.4}, "for its H, against 0.05 bar of H₂": {"100 °C": 0.34}, "note": "Those two gases can't be in equilibrium together. In H₂, water sets a far lower potential for O, which wasn't calculated."}}], "level_(+1/−1)_from_the_conduction_edge_eV": {"r²SCAN": 0.91, "HSE06": 0.7, "DD-PBE0": 0.38, "HISS": 0.35, "HSE06, relaxed": 0.65}, "that_level_with_the_lower_forms_one_hop_away_eV": {"r²SCAN": 0.94, "HSE06": 0.79, "DD-PBE0": 0.46, "HISS": 0.35, "HSE06, relaxed": 0.76}, "stable_charge_at_the_conduction_edge,_before_any_hop": {"r²SCAN": "+1", "HSE06": "+1", "DD-PBE0": "+1", "HISS": "+1", "HSE06, relaxed": "+1"}, "those_methods_agree_on_it": true, "formation_energy_of_this_site's_vacancy_with_no_H,_before_any_settling_elsewhere,_by_charge_eV": {"+2": {"r²SCAN": 2.83, "HSE06": 2.8, "DD-PBE0": 3.48, "HISS": 3.77, "HSE06, relaxed": 2.84}, "0": {"r²SCAN": 3.62, "HSE06": 3.45, "DD-PBE0": 3.52, "HISS": 4.13, "HSE06, relaxed": 3.43}}, "energy_of_filling_it_from_H₂,_for_each_H,_with_electrons_at_the_conduction_edge_eV": {"from charge 0 to +1": {"r²SCAN": -0.67, "HSE06": -0.5, "DD-PBE0": -0.23, "HISS": -0.44, "HSE06, relaxed": -0.45}, "from charge +2 to +1": {"r²SCAN": 0.11, "HSE06": 0.15, "DD-PBE0": -0.18, "HISS": -0.09, "HSE06, relaxed": 0.14}}, "repeats": [{"method": "r²SCAN in VASP 6.6.1, with its usual PAW potentials (In_d, Ga_d, Zn, O and H), at 600 eV and at the same k-point and structures. Where a filled level lies within 0.5 eV of the conduction edge, the lower of a singlet and a triplet is taken. A charged cell's PBEsol start warns of BRMIX, as it begins from neutral atoms. The gases, the alignment, the gap and the edge are VASP's own, the last two from a run at Γ alone.", "cell's_gap_eV": 1.24, "formation_energy_by_charge_eV": {"+1": 3.0, "−1": 4.79}, "level_(+1/−1)_from_the_conduction_edge_eV": 0.89}], "notes": ["At charge 0, in r²SCAN, HSE06, HISS and relaxed HSE06, the highest filled level lies over the conduction edge or within 0.6 eV of it, so in a larger cell the band may take its electrons.", "At charge −1, in r²SCAN, HSE06 and relaxed HSE06, the highest filled level lies over the conduction edge or within 0.3 eV of it, so in a larger cell the band may take its electrons.", "At charge −1, a start whose charge was trapped further off, and so doesn't count as this defect's, lay 0.6 eV lower in the search.", "At charge −1, a start in which the vacancy or its H went to another place or bonding lay 0.9 eV lower in the search."], "note_on_the_runs": "A run of rough relaxations has up to four, with the time of all and the steps of the longest.", "run_times": ["rough r²SCAN relaxations of a search, in our DFT code, 14 runs (174 atoms): 46 to 334 s each on 8 vCPUs (AMD EPYC).", "relaxations with a learned potential, and not DFT, 2 runs (174 atoms): 7 to 10 s each on one shared H100.", "rough r²SCAN relaxations of a search, in our DFT code, 31 runs (174 atoms): 90 to 1,717 s each on 4 vCPUs (AMD EPYC, Intel Xeon).", "r²SCAN relaxation and single point, in our DFT code, 4 runs (174 atoms): 248 to 663 s each on 8 vCPUs (AMD EPYC, Intel Xeon).", "single points in HSE06, DD-PBE0, HISS, with the search for lower states, in our DFT code, 3 runs (174 atoms): 43 to 139 s each on one H100.", "HSE06 relaxation and single point, in our DFT code, 2 runs (174 atoms): 21 to 28 s each on one H200.", "r²SCAN force constants by finite differences, in our DFT code, 3 runs (174 atoms): 202 to 426 s each on 8 vCPUs (AMD EPYC, Intel Xeon).", "HSE06 relaxation and single point, in our DFT code, 2 runs (174 atoms): 29 to 64 s each on one H100.", "the molecule O₂ in each method, in our DFT code (2 atoms): 58 s on one H200.", "the molecule H₂ in each method, in our DFT code (2 atoms): 136 s on one H200.", "r²SCAN relaxation and single point, in our DFT code (174 atoms): 15 s on one H200.", "single points in HSE06, DD-PBE0, HISS, with the search for lower states, in our DFT code (174 atoms): 40 s on one H200.", "single points in r²SCAN, HSE06, DD-PBE0, HISS, with the search for lower states, in our DFT code (174 atoms): 136 s on one H200.", "single points in HSE06, with the search for lower states, in our DFT code (174 atoms): 38 s on one H200."]}